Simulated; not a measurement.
{"molecule": "TeOF4", "what": "The cross section and rate for the ionisation of tetrafluorooxotellurium by electrons, with its polarisability, in the gas", "formula": "F4OTe", "about": "Each species is calculated as one molecule in vacuum, in its lowest form found. Molecules are chosen to fill series, and some have never been made.", "series": ["The ions of MOF4, in the gas", "The ions of TeOFₙ, in the gas"], "method": {"structure": "The lowest form found of the neutral, a singlet, from starts that the learned potential OrbMol-v2 proposed. It was relaxed in ωB97X-D3(BJ), in PySCF.", "cross_section": "The binary-encounter-Bethe (BEB) model of Kim and Rudd (Phys. Rev. A 50, 3954), a formula with no fitted constant, on the binding and kinetic energies of Hartree–Fock orbitals from PySCF 2.15.1. Those are in def2-TZVP. The level with the largest share (99%) of the orbital that ωB97X-D3(BJ)'s ion lacks is moved to ωB97M-V's vertical ionisation energy, as is any that lies above that, and the others keep Hartree–Fock's energies, which are often too deep. The rates depend strongly on those levels, so they're rougher than the peak. It's the total over all the ions that a collision gives, but leaves out excitation followed by autoionisation. Orbitals of like energies are listed together. Atoms beyond Ne have that basis uncontracted, and SBKJC core potentials, after Huo and Kim (Chem. Phys. Lett. 319, 576). Ionisation from those cores is left out.", "on_G₀W₀'s_levels": "The same sum, on ωB97X-D3(BJ)'s orbitals in that basis, with their binding energies from PySCF's G₀W₀ (density-fitted, by analytic continuation), and with no level moved. Each estimates a band of the photoelectron spectrum, without spin–orbit coupling, though beyond about 20 eV a real band often breaks up into satellites. Levels that DFT puts deeper than 40 eV only keep DFT's energies, and are marked so. A level's make-up is Löwdin's, in the free atoms' orbitals.", "dipole_and_polarisability": "ωB97M-V without its VV10 term, in PySCF, with all electrons in x2c-TZVPPall and diffuse functions. The polarisability is the electronic part alone, from the dipole in small static fields."}, "checks_against_measurements": ["On 13 measured peak cross sections of main-group molecules (etchants, CO2 and halides of Si, Ga, Ge and Sn), BEB on Hartree–Fock's levels is off by a mean of 1.54 Å² (20.6%), and it misses the limits that were set beforehand (20% in values, 50% in their differences, and 85% of those with the right sign). Its mean signed error is -9.8%, and its largest is 3.71 Å². Its differences between related molecules are 38% off, and 10 of the 11 that are clearly not zero have the right sign. On those 13, BEB on G₀W₀'s levels is off by 22.7%, and misses the limits too. On 7 more (alcohols, oxides of nitrogen and C2H2), which are too few to judge, the two are off by 12.5% and 20.6%, or 16.1% and 19.5% with a rough value for SiMe4.", "The rates, and the cross sections away from the peak, aren't checked.", "On 240 measured photoelectron bands up to 20 eV, of 50 small closed-shell molecules with no metal (matched in order), G₀W₀ is off by a mean of 0.24 eV (1.6%) and at most 1.0 eV, which passes the limit of 3% that was set beforehand. On 58 measured first bands of closed shells, many with heavy atoms, G₀W₀ is off by a mean of 0.15 eV (1.3%) and at most 0.5 eV, which passes the limit of 3% that was set beforehand. Radicals' aren't checked.", "On 16 measured polarisabilities (of hydrides, halides, three metallocenes and OsO4), ωB97M-V is off by a mean of 0.31 Å³ (3.6%), which passes the limit of 6% that was set beforehand, as do its trends. It had no case like this one, so this counts as unchecked."], "vertical_ionisation_energy_eV": {"ωB97M-V": 12.74, "PBE0-D3(BJ)": 12.64, "r²SCAN-D4": 12.56, "B2GP-PLYP-D3(BJ)": 12.87, "CCSD(T)": 12.9}, "Hartree–Fock_orbitals_[binding_eV,kinetic_eV,electrons]": [[15.1, 60.0, 4, "moved to the ionisation energy"], [16.3, 65.2, 2], [18.7, 88.6, 6], [19.0, 85.9, 2], [19.5, 83.0, 2], [20.0, 82.3, 4], [20.9, 75.9, 4], [21.9, 70.6, 4], [25.9, 59.7, 2], [36.7, 70.8, 2], [44.3, 105.0, 4], [45.7, 99.0, 4], [561.2, 794.7, 2], [717.4, 1013.5, 8]], "BEB_cross_section_Å²": {"15 eV": 0.229, "20 eV": 0.89, "30 eV": 3.26, "50 eV": 6.09, "70 eV": 7.36, "100 eV": 7.98, "200 eV": 7.38, "500 eV": 4.9, "1000 eV": 3.12}, "its_peak": {"eV": 115, "Å²": 8.03}, "BEB_rate_coefficient_for_Maxwellian_electrons_m³_per_s": {"kT = 2 eV": {"value": 3e-17, "with_the_methods'_highest_and_lowest_ionisation_energies": [2.8e-17, 3.3e-17]}, "kT = 3 eV": {"value": 3.9e-16, "with_the_methods'_highest_and_lowest_ionisation_energies": [3.7e-16, 4.2e-16]}, "kT = 5 eV": {"value": 4e-15, "with_the_methods'_highest_and_lowest_ionisation_energies": [3.9e-15, 4.1e-15]}, "kT = 10 eV": {"value": 3.1e-14, "with_the_methods'_highest_and_lowest_ionisation_energies": [3.1e-14, 3.2e-14]}}, "on_G₀W₀'s_levels": {"G₀W₀_levels_[binding_eV,kinetic_eV,electrons,make-up]": [[13.1, 64.6, 2, "88% O 2p"], [13.4, 59.6, 2, "87% O 2p"], [15.1, 73.0, 2, "49% O 2p, 41% F 2p"], [16.0, 93.3, 2, "100% F 2p"], [16.5, 87.9, 6, "97% F 2p"], [17.4, 84.0, 6, "97% F 2p"], [18.1, 77.5, 2, "99% F 2p"], [18.5, 69.3, 2, "72% F 2p"], [19.6, 70.6, 4, "78% F 2p"], [23.3, 62.3, 2, "45% F 2p, 25% Te 5s"], [31.0, 70.7, 2, "70% O 2s"], [37.9, 105.8, 4, "92% F 2s"], [38.8, 104.5, 2, "89% F 2s"], [39.7, 89.4, 2, "78% F 2s"], [524.4, 793.9, 2, "100% O 1s", "DFT's"], [675.5, 1012.9, 8, "100% F 1s", "DFT's"]], "BEB_cross_section_Å²": {"15 eV": 0.155, "20 eV": 1.29, "30 eV": 4.15, "50 eV": 7.34, "70 eV": 8.69, "100 eV": 9.29, "200 eV": 8.46, "500 eV": 5.55, "1000 eV": 3.53}, "its_peak": {"eV": 110, "Å²": 9.31}, "BEB_rate_coefficient_for_Maxwellian_electrons_m³_per_s": {"kT = 2 eV": 3e-17, "kT = 3 eV": 4.6e-16, "kT = 5 eV": 5e-15, "kT = 10 eV": 3.9e-14}, "agreement": "Its first level, at 13.12 eV, is 3% above ωB97M-V's vertical ionisation energy. Its peak is 16% above that on Hartree–Fock's levels, and its rate at kT = 3 eV is 16% above theirs."}, "in_ωB97M-V": {"dipole_moment_D": 0.97, "mean_polarisability_Å³": 6.28}, "atoms_in_ωB97X-D3(BJ)_Å": "Te 0.000 0.000 0.000; O 0.157 1.054 -1.387; F 1.759 -0.561 0.182; F -1.818 0.164 0.336; F -0.369 -1.796 -0.126; F 0.192 0.578 1.733", "run_times": ["ωB97X-D3(BJ) relaxations of a neutral species, with its vibrations, and its single points in four functionals and with spin–orbit coupling, and its ions at that structure, its Hartree–Fock orbitals and its dipole in small fields, in PySCF (6 atoms): 797 s on 4 vCPUs (AMD EPYC).", "ωB97X-D3(BJ) single points of a neutral and its cation, with the neutral's Hartree–Fock orbitals and G0W0 levels, in PySCF (6 atoms): 51 s on 4 vCPUs (AMD EPYC)."]}